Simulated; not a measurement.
{"formula": "ScRh2Al", "space_group": "Fm-3m", "property": "optical response and colour of a metal", "method": {"name": "r²SCAN", "program": "dft", "known_error": "In our tests on 21 metals, its reflectance near 633 nm missed the measured one by 4 percentage points in the median, but by 19 to 28 in copper, TiN and AuAl₂, and in an earlier test by 38 in VN."}, "notes": ["The spectrum is that of independent particles, without local fields or spin–orbit coupling. The free electrons' damping isn't calculated, but taken as 0.1 eV. The transitions between bands are smeared by 0.1 eV, and their lifetimes, which would smooth peaks and dips, are left out.", "A reflectance is a flat surface's at normal incidence, and the colour is that of its mirror reflection in daylight. They and ε are means over polarisations. The film is free-standing and has that mean ε, and the sunlight is AM1.5G. The sphere is far smaller than the wavelength, and a value for a range is a mean over photon energy. The dip is the lowest clear local minimum from 390 to 750 nm, and its place is only rough.", "The lowest plasmon is taken as the first energy at which ε₁ rises through zero with an ε₂ under 2, or under 5 if that zero is sharp. The strongest peak of energy loss can lie far higher. Over 8 eV ε₁ often grazes zero, so the plasmon can be many eV wide, and another zero could have counted. Its energy hasn't been tested against measurement."], "values": {"unscreened_plasma_energy_of_free_electrons_eV": 2.8, "lowest_plasmon_eV": 15.64, "interband_onset_eV": null, "reflectance_percent": {"450 nm": 41, "550 nm": 48, "633 nm": 60, "650 nm": 60}, "permittivity_at_633_nm": {"ε1": -6.4, "ε2": 17}, "dip_in_reflectance": {"wavelength_nm": 500, "reflectance_percent": 28}, "interband_ε2": {"0.5 eV": 64, "0.75 eV": 59, "1 eV": 44, "1.25 eV": 32, "1.5 eV": 27, "2 eV": 16, "3 eV": 12, "5 eV": 15}, "plasmonic_quality_−ε1/ε2_at_633_nm": 0.38, "colour_CIELAB": {"L*": 75, "a*": 13, "b*": 11, "C*": 17}, "sunlight_absorbed_by_an_opaque_piece_percent": 44, "daylight_through_a_10_nm_film_percent": 41, "absorption_of_a_small_sphere_in_water_um2_per_um3": {"400 to 700 nm": 18, "700 to 1350 nm": 4.9}, "mean_interband_ε2_from_800_to_2500_nm": 44}, "structure": {"cell": {"a": 6.184}, "sites": [["Sc", "4a", 0, 0, 0], ["Rh", "8c", 0.25, 0.25, 0.25], ["Al", "4b", 0.5, 0.5, 0.5]], "relaxed_in": "r²SCAN", "starting_structure": "a calculated one from the Open Quantum Materials Database"}, "ground_state": {"method": "r²SCAN", "program": "dft", "energy_above_hull_meV_per_atom": 0, "magnetic_order": "none"}, "notes_on_the_results": {"notes": ["The mean ε₁ first rises through zero at 0.29 eV, but with an ε₂ of 82 that is too damped to count as a plasmon. The lowest zero that is sharp, or has little loss, is the plasmon at 15.64 eV.", "Up to 8 eV, the mean ε₂ of the transitions between bands has local peaks of 64 at 0.6 eV, 13 at 2.9 eV, 17 at 4.2 eV and 15 at 5.0 eV. It is already over 1 at 0.3 eV, the lowest energy that is looked at, so no onset is given. A clear window, in which it stays under 1 just above the plasmon, is looked for only where the plasmon lies under 5 eV.", "Between 0.5 and 5 eV, a small sphere of it in water absorbs with its most prominent peak at 2.32 eV, where its cross-section for each volume is 31 μm² per μm³ and ε is −1.4 + 7.5i. The sphere's plasmon needs ε₁ near −3.5 and a small ε₂."]}, "run_times": {"this_property": ["r²SCAN single point with independent-particle optics (4 atoms, 1,024 k-points, 34 empty bands): 79 s on 4 vCPUs (AMD EPYC)."]}}